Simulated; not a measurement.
{"formula": "SrAl2O4", "space_group": "Ama2", "property": "second-order optical susceptibility", "method": {"name": "r²SCAN perturbation theory to third order, for the electrons at low frequency with the ions held", "program": "The DFT code for the response for the crystal's structure, with our own scripts for the figures over directions", "known_error": "In our tests on 17 crystals with gaps over 1.5 eV in r²SCAN, a main entry was typically 15% from the one measured with infrared light and at worst 3 times it, in NaNO₂, and small entries were far rougher."}, "notes": ["The response has local fields but no excitons, and keeps r²SCAN's own gap, which is about 4.5 eV on its k-mesh, though a mesh can miss the band edges.", "d is half of χ⁽²⁾, in Voigt's notation with x, y and z along a, b and c. Symmetry, and Kleinman's at low frequency, gives the entries that aren't listed, and all change sign in the inverted crystal.", "A powder's d is Kurtz and Perry's root mean square over orientations, which ignores phase matching. The largest d is a size, without its sign.", "Miller's ratio is the powder's d over the cube of the mean linear susceptibility.", "The remaining notes are on the crystal's structure and ground state.", "The gap in r²SCAN is typically 20 to 30% too narrow, by our tests."], "caution": "Some of these results are doubtful; see the notes after them.", "structure": {"cell": {"a": 8.49, "b": 8.859, "c": 5.127}, "sites": [["Sr", "4b", 0.25, 0.0043, 0], ["Al", "8c", 0.054, 0.1744, 0.4664], ["O", "4a", 0, 0, 0.3334], ["O", "4b", 0.25, 0.2033, 0.3744], ["O", "8c", 0.0449, 0.1774, 0.8085]], "relaxed_in": "r²SCAN", "starting_structure": "a calculated one from the Open Quantum Materials Database"}, "values": {"powder_d_pm_per_V": 0.47, "largest_d_with_pump_and_harmonic_polarised_alike_pm_per_V": 0.58, "light_polarised_for_that_d": "at θ = 59° from z and φ = 90° from x", "d_pm_per_V": {"d32": -0.56, "d31": -0.45, "d33": 0.37}, "refractive_indices_for_light_polarised": {"along a": 1.663, "along b": 1.667, "along c": 1.661}, "miller_ratio_pm_per_V": 0.086}, "measured": ["Measured on Sr(AlO2)2 (P21): refractive index 1.663 (at 589 nm, greatest principal value).", "Measured on Sr(AlO2)2 (P21): refractive index 1.649 (at 589 nm, least principal value)."], "ground_state": {"method": "r²SCAN", "program": "dft", "energy_above_hull_meV_per_atom": 15, "magnetic_order": "none"}, "notes_on_the_results": {"notes": ["A polar vibration, at 22i cm⁻¹, is too near zero to tell whether the crystal would distort.", "The structure was relaxed with older ones.", "The remaining notes are on the crystal's structure and ground state.", "The crystal lies 15 meV per atom above another structure of this formula, a measured one (COD 2002284) in space group P2_1."]}, "run_times": {"this_property": ["r²SCAN DFPT Raman tensors and χ⁽²⁾ with their ground state (14 atoms, 18 k-points, further k-points of its own for the field's response): 79 s on 16 vCPUs (Intel Xeon)."]}}